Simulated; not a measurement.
{"title": "Electromigration: the electrons' wind on dissolved Sb as it jumps into a vacancy of Ag", "method": "Plane-wave PAW DFT, at 570 eV with a Fermi–Dirac smearing of 0.1 eV and no spin–orbit coupling, in a cell of 64 sites at the cold lattice. r²SCAN relaxed this named jump's ends, from shaken starts, and its path, by a nudged elastic band of five images, and searched its start and top for lower electronic states. Other routes through the crystal weren't searched here. On a spline through that band, and with no further relaxation, 9 images (half of them by symmetry) gave self-consistent Hamiltonians on 5×5×5 k-points, which the program projected on s, p and d orbitals on 2×2×2. The highest energy is that of a parabola through the top three. The wind is from our own script, and not from that program. It sets each Hamiltonian into the infinite crystal, solves for the scattered waves at the Fermi level (broadened by 0.06 eV) to all orders, fills them as a current would with one relaxation time for all, and sums their work on the atom and its yielding neighbours. Between images it interpolates the Hamiltonians by a cubic, and takes more points of that wherever the force peaks. PBEsol, RPBE and LAK take the same path, scaled to each one's own volume of the crystal, and start from the same spin state. This is a jump in the bulk, whereas atoms in a thin line mostly move along its boundaries and faces. LAK's energies aren't given.", "our tests": "From cells of 64 sites to ones of 108 or 125, r²SCAN's K changed by 1 to 11% for the own atoms of Al, Cu and Mo, by 9 µΩ·cm (over half of a value near zero) for Rh's, and by 40% for Ni in NiAl. From about 100 sites to twice as many, it changed by 7% for that jump and by 4% for one of Al in CuAl2. Twice as many images changed it by 2% or less for Mn in Cu and Nb in Al3Nb, by 3 and 12 µΩ·cm (17% and nearly all, of values near zero) for Ir in IrAl and Rh in RhSi, and by 6 to 48% for Co in Cu, Rh, Ir, W and Co2Si, whose electronic state seems to switch on the way. A band of 11 images changed it by at most 5% in five crooked jumps, and twice the broadening raised Mo's by 11%. On unrelaxed jumps in PBEsol, a rough second route through the program's own linear response gave the force at the top within about 15% in Cu and Al and 35% in Mo. The single relaxation time is untested, and matters most where electrons and holes nearly cancel.", "lab check": "This method missed its lab check. Against 14 firmly measured effective charges times resistivities, nearly all in noble or simple metals, the main method had the wrong sign in 1 (sodium, whose cold cell distorted), and erred by a factor of 1.7 on average, with a wrong sign counted as tenfold. Against 14 less certain ones it had the wrong sign in 4, and the factor was 3.3. In transition metals its sign was wrong in 3 of 4. Most measurements include the direct force, and laboratories differ severalfold. We found none for Ru, Mo, Rh, Ir, W or a compound.", "host": {"formula": "Ag", "structure": "fcc", "space group": "Fm-3m (225)", "a, b and c in r²SCAN, Å": [4.105, 4.105, 4.105]}, "jump": {"sites": "from the Ag site to another", "length, Å": 2.9, "in units of a, b and c": [0.0, 0.5, 0.5]}, "result": {"about": "K is the current's work over the whole jump, divided by the jump's length, the charge e and the current density. It's negative where the atom is pushed along the electrons' flow, towards the anode, and K over the metal's resistivity is the wind's part of this jump's effective charge Z*. The field's direct force isn't in it. An element's measured Z* combines all the jumps that carry it through the crystal, and a solute's also has the flow of vacancies around it.", "the wind's coefficient K, in µΩ·cm, for a current along the jump": {"r²SCAN": -580, "PBEsol": -532, "RPBE": -619, "LAK": -659}, "K with the Fermi level 0.05 eV lower and higher, in r²SCAN": [-583, -577], "direction": "As calculated, with the current along the jump, the wind pushes it along the electrons' flow in each method, and their range is 21% of their mean.", "the size of its mean force at 10 MA/cm², in r²SCAN, eV/µm": 0.58, "the highest energy over the start, with no current, eV": {"r²SCAN": 0.49, "PBEsol": 0.53, "RPBE": 0.47}, "rates": {"about": "The common logarithm of (kT/h) exp(−E/kT), per second, for this jump once the vacancy is there, with the highest energy as E. The prefactor is assumed, so it may be a power of ten or two off. In our tests, larger cells changed such barriers by up to 7%, or by up to about 2.5 powers of ten at 105 °C.", "105 °C": {"r²SCAN": 6.4, "PBEsol": 5.8, "RPBE": 6.6}, "400 °C": {"r²SCAN": 9.5, "PBEsol": 9.2, "RPBE": 9.6}}}, "along the path, in r²SCAN": {"the atom's progress along the jump at each image, Å": [0.13, 0.41, 0.73, 1.09, 1.45, 1.81, 2.17, 2.5, 2.77], "energy at each image, eV": [0.0, 0.06, 0.23, 0.41, 0.49, 0.41, 0.23, 0.06, 0.0], "K in each stretch between images, µΩ·cm": [-604, -626, -644, -660, -661, -642, -628, -605], "its nearest atoms in r²SCAN, Å": {"at the start": ["2 Ag at 2.88", "2 Ag at 2.89", "2 Ag at 2.95", "4 Ag at 3.01", "1 Ag at 3.02"], "at the top": ["2 Ag at 2.72", "2 Ag at 2.73", "4 Ag at 3.18"]}, "the whole defect's resistivity, µΩ·cm per at.%": {"by our script, with Ziman's formula, along the jump": {"at the start": 8.86, "at the middle image": 10.2}, "at the start, as a mean over directions": {"by that formula": 8.46, "by the program's own solver, in r²SCAN": 8.24}}}, "series": ["The electrons' wind on dissolved Sb in conductors for wiring", "The electrons' wind on atoms that jump 2.90 Å into a vacancy of Ag"], "structures, in r²SCAN": {"crystal": {"primitive vectors, Å": [[0.0, 2.0523, 2.0523], [2.0523, 0.0, 2.0523], [2.0523, 2.0523, 0.0]], "atoms, Å": ["Ag 0 0 0"], "supercell, in primitive vectors": [[4, 0, 0], [0, 4, 0], [0, 0, 4]]}, "the jump's two sites, Å": [[0.0, 0.0, 0.0], [0.0, 2.0523, 2.0523]], "the atom and its nearest at the start, from its first site": ["Sb -0.004 0.09 0.09", "Ag -2.074 2.093 0.02", "Ag -2.076 0.022 2.093", "Ag 2.081 2.093 0.019", "Ag 2.082 0.018 2.092", "Ag -0.002 -2.075 2.091", "Ag 0.004 2.092 -2.074", "Ag 2.08 0.003 -2.077", "Ag 2.077 -2.08 0.004", "Ag -2.083 -2.082 0.004", "Ag -2.082 0.002 -2.083", "Ag 0 -2.046 -2.044", "Ag 0.004 0.021 4.097", "Ag 0.005 4.1 0.019", "Ag -4.126 0.004 -0.003", "Ag 4.128 -0.001 0.005", "Ag -0.002 0.006 -4.116", "Ag -0.004 -4.119 0.008"], "the atom and its nearest at the top, from its first site": ["Sb 0 1.026 1.027", "Ag 2.26 -0.05 2.103", "Ag -2.259 2.102 -0.05", "Ag 2.261 2.101 -0.053", "Ag -2.261 -0.049 2.105", "Ag 0.001 0.026 4.046", "Ag -0.003 -1.994 2.028", "Ag -0.001 2.027 -1.994", "Ag 0.003 4.046 0.024", "Ag 2.034 -2.015 0.009", "Ag -2.034 4.067 2.044", "Ag -2.035 2.045 4.07", "Ag 2.035 0.008 -2.018", "Ag -2.042 -2.02 0.008", "Ag -2.041 0.005 -2.02", "Ag 2.041 4.072 2.044", "Ag 2.041 2.047 4.072", "Ag -0.001 -2.006 -2.006", "Ag 0.001 4.059 4.059"]}, "run_times": ["r²SCAN relaxation of the perfect crystal (1 atoms): 7 s on 8 vCPUs (AMD EPYC).", "r²SCAN relaxations and nudged elastic band in the DFT code (63 atoms): 1,655 s on 16 vCPUs (AMD EPYC).", "r²SCAN single points along a jump, with their models in local orbitals, in the DFT code (63 atoms): 1,701 s on 16 vCPUs (Intel Xeon).", "PBEsol stresses of the perfect crystal, for its volume, in the DFT code (1 atoms): 8 s on 8 vCPUs (AMD EPYC).", "PBEsol single points along a jump, with their models in local orbitals, in the DFT code (63 atoms): 1,459 s on 16 vCPUs (Intel Xeon).", "RPBE stresses of the perfect crystal, for its volume, in the DFT code (1 atoms): 8 s on 8 vCPUs (AMD EPYC).", "RPBE single points along a jump, with their models in local orbitals, in the DFT code (63 atoms): 1,054 s on 16 vCPUs (AMD EPYC).", "LAK stresses of the perfect crystal, for its volume, in the DFT code (1 atoms): 7 s on 8 vCPUs (AMD EPYC).", "LAK single points along a jump, with their models in local orbitals, in the DFT code (63 atoms): 3,457 s on 16 vCPUs (Intel Xeon).", "r²SCAN residual resistivity in the DFT code (63 atoms): 103 s on 16 vCPUs (AMD EPYC)."]}